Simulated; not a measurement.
{"formula": "RbPoS3", "space_group": "P-1", "property": "spin–orbit splittings at the band edges", "method": {"name": "r²SCAN with spin–orbit coupling", "program": "dft", "known_error": "In our tests on 11 semiconductors with no atom heavier than tellurium, r²SCAN's split-off energies were typically 5% under the measured ones (in Carrier and Wei, arXiv:cond-mat/0403409), while its gaps are usually too narrow, and its spin splittings have had only one test against measurement (Sakano et al., arXiv:1205.3005)."}, "notes": ["The bands, and so the gap, were made self-consistent with spin–orbit coupling, with no atom moved.", "The crystal has an inversion, which with time reversal keeps every level twofold, so no band's spins are split.", "Coordinates of k are in the reciprocal axes of the conventional cell.", "The remaining notes are on the crystal's structure and ground state.", "Nearly all the compounds of Po from which the hull is built are copies of like elements' compounds, so a missing competing phase is likelier than usual.", "The ground state's two gaps alone don't show whether spin–orbit coupling has inverted the bands.", "Without spin–orbit coupling, the gap in r²SCAN+rVV10 of a compound of Pb, Bi or Po can be far wider than the real one, as it is in PbTe and Bi₂Te₃.", "With spin–orbit coupling a gap in r²SCAN+rVV10 is usually too narrow, unless the bands are inverted, so it needn't be nearer the real one than the gap without."], "caution": "Some of these results are doubtful; see the notes after them.", "structure": {"cell": {"a": 6.201, "b": 6.845, "c": 8.633, "alpha": 90.58, "beta": 113.43, "gamma": 116.24}, "sites": [["Rb", "2i", 0.1749, 0.5287, 0.3593], ["Po", "2i", 0.3535, 0.1916, 0.8892], ["S", "2i", 0.1806, 0.9941, 0.5519], ["S", "2i", 0.2218, 0.8074, 0.0453], ["S", "2i", 0.4636, 0.5695, 0.793]], "relaxed_in": "r²SCAN+rVV10", "starting_structure": "a guess, made by putting other elements into another crystal's structure, with its cell estimated from like compounds, by learned potentials and a fit to DFT's volumes"}, "values": {"r²SCAN_gap_without_the_coupling_eV": 1.0, "r²SCAN_gap_with_the_coupling_eV": 0.84, "valence_top_at": "zone-boundary point k = (0, 0, 0.5)", "conduction_bottom_at": "zone-boundary point k = (−0.5, 0.5, 0.5)", "valence_spin_splitting_meV": 0, "valence_spin_splitting_coefficient_α_eV_Å": 0, "conduction_spin_splitting_meV": 0, "conduction_spin_splitting_coefficient_α_eV_Å": 0}, "ground_state": {"method": "r²SCAN+rVV10", "program": "dft", "energy_above_hull_meV_per_atom": 0, "magnetic_order": "none"}, "notes_on_the_results": {"notes": ["In so narrow a gap the coupling may have inverted the bands, which this calculation doesn't check.", "Without the coupling, neither edge is a threefold level that lies clear of the other bands, so no split-off energy is given."]}, "run_times": {"this_property": ["r²SCAN single point (10 atoms, 48 k-points): 18 s on 4 vCPUs (Intel Xeon).", "r²SCAN single point (10 atoms, 144 k-points): 13 s on 16 vCPUs (Intel Xeon).", "r²SCAN single point with band energies, 2 runs (10 atoms, 48 k-points): 9 s (bands at 68 k-points) and 14 s (bands at 154 k-points) on 16 vCPUs (Intel Xeon).", "r²SCAN single point with band energies (10 atoms, 48 k-points, bands at 45 k-points): 28 s on 4 vCPUs (Intel Xeon).", "r²SCAN+SOC single point with band energies (10 atoms, 48 k-points, with a search for the band edges over many further k-points): 6.8 min on 16 vCPUs (Intel Xeon).", "Together these used 2.0 vCPU-hours."]}}